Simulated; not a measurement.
{"formula": "ScPd2Pb", "space_group": "Fm-3m", "property": "electron–phonon coupling and superconductivity", "method": {"name": "An attempt at harmonic phonons and their coupling to the electrons by linear response in PBEsol, with spin–orbit coupling", "program": "dft", "known_error": "In our tests on 11 heavy superconductors it gave 0.4 to 3.4 times the measured transition temperatures, and typically 0.8 times."}, "notes": ["The second relaxation has no spin–orbit coupling.", "It's in PBEsol since we don't run r²SCAN's linear response with spin–orbit coupling."], "structure": {"cell": {"a": 6.638}, "sites": [["Sc", "4a", 0, 0, 0], ["Pd", "8c", 0.25, 0.25, 0.25], ["Pb", "4b", 0.5, 0.5, 0.5]], "relaxed_in": "r²SCAN", "starting_structure": "a calculated one from the Materials Cloud three-dimensional crystals database, as copied in the data set Massive Atomic Diversity"}, "values": {"electron_phonon_coupling_lambda": null, "superconducting_temperature_K": null}, "ground_state": {"method": "r²SCAN", "program": "dft", "energy_above_hull_meV_per_atom": 9, "magnetic_order": "none"}, "notes_on_the_results": {"notes": ["No value is given. In PBEsol it has an imaginary harmonic phonon, of 3.3i meV at q = (0.67, 0.67, 0) in the reciprocal axes of the cell that is given. The crystal may distort, or be held by its atoms' own motion, or the functional may be wrong. A mode this small can also come from too few k-points. In that phonon, Pd has 71% of the atoms' mean square displacement and Pb 21%. Of the mean square motion between Pd and its nearest neighbours (Sc and Pb), 5% is along the bonds and the rest across them. For the linear response, the crystal was first relaxed again in PBEsol, where its volume is 2.3% smaller."]}, "run_times": {"this_property": ["PBEsol single point (4 atoms, 5×5×5 k-mesh): 4 s on 4 vCPUs (Intel Xeon).", "PBEsol relaxation, 2 runs (4 atoms, 4 steps): 6 s (8×8×8 k-mesh) and 10 s (14×14×14 k-mesh) on 4 vCPUs (Intel Xeon).", "PBEsol+SOC DFPT electron–phonon coupling with its ground state, Boltzmann resistivity and Eliashberg equations, stopped early after an imaginary phonon (4 atoms, 9×9×9 k-mesh, 3×3×3 q-mesh): 85 s on 60 vCPUs (AMD EPYC).", "Together these used 86 vCPU-minutes."]}}